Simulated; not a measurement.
{"formula": "Co6Ga5", "space_group": "C2/m", "property": "Bader charges", "method": {"name": "r²SCAN, with Bader's analysis of the density", "program": "our DFT code", "known_error": "In our tests on over 100 crystals, our DFT code's and VASP's mean charges of an element differed by 0.01 e in the median, and by about 0.3 e at most, in perchlorates, where our DFT code's match a calculation with all the electrons."}, "notes": ["Sites are numbered by element in the order of the structure's list, and are given only where an element's atoms differ by 0.05 e or more.", "A Bader charge is not an oxidation state: in a salt it's usually smaller, and in an alloy it also counts how the atoms share the space.", "Our own script averages the atoms' charges, and gives any maximum of the density on a bond between two like atoms of a non-metal or metalloid to those atoms.", "Electrons between the atoms, as in an electride, count as an atom's unless the density has a maximum there.", "The remaining notes are on the crystal's structure and ground state.", "r²SCAN puts the magnetic metals Cr, Fe and Co too low in energy beside many of their compounds, so one that has been made can seem unstable, most of all where that element is among its competing phases.", "r²SCAN can give a metal moments that are too large, or that the real one lacks, and can choose the wrong order."], "structure": {"cell": {"a": 9.758, "b": 7.954, "c": 7.541, "beta": 109.75}, "sites": [["Co", "4e", 0.25, 0.25, 0], ["Co", "4g", 0, 0.2375, 0], ["Co", "4i", 0.0868, 0, 0.7983], ["Co", "4i", 0.3743, 0, 0.486], ["Co", "8j", 0.2187, 0.2598, 0.3259], ["Ga", "4i", 0.1312, 0, 0.4954], ["Ga", "4i", 0.1658, 0, 0.1448], ["Ga", "4i", 0.3578, 0, 0.8913], ["Ga", "8j", 0.0417, 0.3004, 0.7051]], "relaxed_in": "r²SCAN", "starting_structure": "a guess, made by putting other elements into another crystal's structure, and relaxing or resizing it with learned potentials"}, "values": {"mean_charges_e": {"Co": -0.17, "Ga": 0.2}, "charges_of_unlike_sites_e": {"Co1": -0.11, "Co2": -0.21, "Co3": -0.22, "Co4": -0.21, "Co5": -0.12, "Ga1": 0.17, "Ga2": 0.15, "Ga3": 0.22, "Ga4": 0.23}, "mean_basin_volumes_Å3": {"Co": 12.0, "Ga": 13.1}}, "ground_state": {"method": "r²SCAN", "program": "our DFT code", "energy_above_hull_meV_per_atom": 47, "magnetic_order": "ferromagnetic"}, "run_times": {"this_property": ["Our DFT code, r²SCAN single point with Bader charges (22 atoms, 384 k-points, spin-polarised): 3.8 min on 16 vCPUs (AMD EPYC)."]}}